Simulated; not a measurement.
{"material": "Ta₂B on Ga₂AsP(110)", "family": "metallic compounds on III–V and II–VI semiconductors", "design": {"semiconductor": "Ga2AsP", "face": "(110)", "contact": "Ta2B"}, "name": "Ta₂B on Ga₂AsP(110)", "semiconductor": "Ga2AsP", "semiconductor_face": "(110)", "contact": "Ta2B", "contact_structure": "relaxed from COD 1511330", "contact_space_group": "I4/mcm", "spin": "none, so any magnetic order is left out", "terminating_element": null, "segregated_element": null, "method": "Periodic cells of alternating semiconductor and contact, each with two interfaces and its own orientation of the contact, which takes the strain. The learned potential PET-MAD chose each cell's endings and arrangement. Our DFT code then relaxed all but the semiconductor's middle in r²SCAN (with that build's own PAW datasets, at 480 eV). That build's own runs of the bulk crystals set its energies and levels against tables of the crystals' lattices, energies of formation and HSE06 band edges. Those tables and the comparison with measurements were made beforehand, with older builds of our DFT code. A barrier joins r²SCAN's Fermi level to the bulk's HSE06 band edges through the electrostatic potential in that middle, with spin–orbit coupling in the valence edge. It and the interface energy are means of the cell's two interfaces. The interface energy is against the bulk semiconductor and the strained contact, whose strain energy is the learned potential's, at the chemical potentials given, which are in the middle of any range that is left free, and against the pure element for any added atoms. That with no reservoir has each cell at the potentials that favour it least, of those that the two crystals allow with the difference between the two mixed elements held as given. A relaxation has settled once its forces are under 0.12 eV/Å and the next step promises under 0.03 eV, or once they are under 0.35 eV/Å and two steps have gained under 0.03 eV.", "check_against_measurements": {"summary": "This method failed its comparison with measurements on such contacts. Against 47 published barriers of cleanly laid contacts on III–V crystals, nearly all pure metals and two on an antimony-covered face, it was 0.30 eV off (root mean square), and 0.19 eV too low on average. The difference between two contacts on one crystal was 0.22 eV off, which is worse than the 0.17 eV of predicting none, though the difference between two semiconductors under one metal did beat that. These compounds, the ordered alloys and interface energies are unchecked. So these values are this method's, and aren't known to be a real contact's.", "properties": {}}, "notes": ["with one cell, the barrier is that of the arrangement found, and another search could give a different one", "arsenic's chemical potential is against its layers as r²SCAN relaxed them, which lie much further apart than in grey arsenic", "every interface is clean and at 0 K; the search lets the outer 3 to 4 Å of each crystal mix, which for a reactive metal can take up most or all of the contact, as that may be only 11 Å thick", "the search is short and can miss the lowest arrangement, and the barriers have no image lowering or band bending", "the k-mesh is shifted to leave out the zone's centre, so states at a band's very edge aren't sampled; a negative barrier means that the Fermi level lies in the band, and its size is rough", "VASP supplied the band edges' small steps from the k-mesh to the true extrema, and the spin–orbit shift", "the two mixed elements' chemical potentials differ as the energies of formation of GaAs and GaP do, or as nearly as the contact allows", "Ga₂AsP is an ordered crystal, which stands for the alloy with equal parts"], "caution": "Some of these results are doubtful; see the notes after them.", "electron_barrier_eV": 0.84, "hole_barrier_eV": 0.97, "hse06_band_gap_eV": 1.81, "interface_energy_J_per_m2": 0.88, "interface_energy_with_no_reservoir_J_per_m2": 1.53, "values_are": "means over the cells", "cells_without_a_result": 0, "barrier_standard_error_eV": 0.14, "barrier_standard_error_is": "from the 0.14 eV by which such a contact's cells usually scatter", "chemical_potentials_against_the_elements_eV": {"Ga": -0.44, "As": -0.44, "P": -0.59, "Ta": -0.44, "B": -0.88}, "cells": [{"contact_face": "(101)", "contact_strains_percent": [4.0, -3.9], "area_angstrom2": 43.7, "formula": "As14B14Ga24P14Ta32", "electron_barrier_eV": 0.84, "hole_barrier_eV": 0.97, "interface_energy_J_per_m2": 0.88, "rough_electron_barriers_at_the_semiconductors_upper_and_lower_faces_from_the_field_in_its_middle_eV": [0.96, 0.72], "k_mesh": [6, 4, 1], "largest_force_eV_per_angstrom": 0.114, "relaxation_settled": true, "thickest_mixed_layer_angstrom": 0.1, "contact_atoms": 46, "contact_atoms_over_3.6_angstrom_from_the_semiconductors": 26, "structure_from_the_learned_potential": {"lattice_angstrom": [[0.0, 5.561, 0.0], [-7.861, 0.0, 0.0], [2.417, 1.426, 39.809]], "species": ["Ta", "Ta", "B", "B", "Ta", "Ta", "B", "Ta", "Ta", "Ta", "P", "Ta", "P", "As", "As", "Ga", "Ga", "P", "P", "Ga", "Ga", "Ga", "Ga", "As", "As", "Ga", "P", "Ga", "P", "As", "Ga", "As", "Ga", "Ga", "P", "Ga", "P", "As", "Ga", "As", "Ga", "Ga", "P", "Ga", "P", "As", "Ga", "As", "Ga", "Ga", "P", "Ga", "P", "As", "As", "Ga", "Ga", "Ga", "P", "Ga", "P", "As", "As", "Ta", "Ta", "Ta", "B", "Ta", "Ta", "Ta", "B", "B", "Ta", "Ta", "Ta", "Ta", "B", "B", "Ta", "Ta", "Ta", "Ta", "B", "B", "Ta", "Ta", "Ta", "Ta", "B", "B", "Ta", "Ta", "Ta", "Ta", "B", "B", "Ta", "Ta"], "cartesian_positions_angstrom": [[-6.704, 3.627, -16.552], [-2.748, 0.832, -16.482], [-0.442, 1.829, -16.112], [-4.527, 4.616, -16.001], [-5.943, 0.983, -15.996], [-2.034, 3.735, -15.85], [-5.863, 4.615, -14.632], [-0.372, 5.545, -14.506], [-4.479, 2.777, -14.475], [-7.506, 2.759, -14.009], [-2.088, 1.858, -14.01], [-3.706, 5.489, -13.98], [-5.966, 0.798, -13.418], [-0.198, 4.43, -11.972], [-3.904, 4.134, -11.78], [-5.977, 2.862, -11.717], [-1.937, 2.759, -11.651], [-5.903, 1.418, -9.836], [-1.938, 1.347, -9.797], [-7.821, 5.61, -9.817], [-3.942, 5.626, -9.811], [-1.966, 2.734, -7.848], [-5.885, 2.717, -7.838], [-7.847, 4.148, -7.879], [-3.934, 4.169, -7.865], [-3.927, 0.045, -5.884], [-5.894, 1.379, -5.894], [0.0, 0.043, -5.894], [-1.963, 1.388, -5.902], [-3.93, 4.171, -3.931], [-5.896, 2.732, -3.931], [-0.0, 4.171, -3.931], [-1.965, 2.732, -3.931], [-3.93, 0.049, -1.965], [-5.896, 1.39, -1.965], [-0.0, 0.049, -1.965], [-1.965, 1.39, -1.965], [-3.93, 4.171, 0.0], [-5.896, 2.732, 0.0], [-0.0, 4.171, 0.0], [-1.965, 2.732, 0.0], [-3.93, 0.049, 1.965], [-5.896, 1.39, 1.965], [-0.0, 0.049, 1.965], [-1.965, 1.39, 1.965], [-3.93, 4.171, 3.931], [-5.896, 2.732, 3.931], [-0.0, 4.171, 3.931], [-1.965, 2.732, 3.931], [-3.925, 0.02, 5.922], [-5.887, 1.381, 5.884], [-0.016, 0.061, 5.859], [-1.985, 1.392, 5.931], [-0.024, 4.109, 7.765], [-3.922, 4.233, 7.97], [-5.849, 2.774, 7.811], [-2.032, 2.728, 7.924], [-7.834, 0.226, 9.456], [-5.872, 1.471, 9.771], [-3.972, 5.642, 10.023], [-1.848, 1.487, 10.053], [-7.628, 4.237, 11.403], [-3.688, 3.191, 12.097], [-2.126, 5.277, 12.032], [-6.133, 2.272, 12.155], [-1.276, 2.334, 12.573], [-7.732, 0.516, 12.757], [-5.351, 5.14, 12.726], [-3.7, 1.349, 14.021], [-7.663, 4.133, 14.119], [-1.221, 0.496, 14.102], [-5.281, 3.269, 14.227], [-2.97, 4.281, 14.598], [-6.908, 1.478, 14.705], [-5.469, 5.069, 15.822], [-1.557, 2.308, 15.798], [-7.254, 3.284, 16.407], [-3.297, 0.489, 16.357], [-4.732, 2.41, 16.439], [-0.836, 5.202, 16.449], [-3.103, 4.129, 17.765], [-7.033, 1.356, 17.771], [-4.546, 0.481, 17.836], [-0.632, 3.268, 17.847], [-2.368, 1.472, 18.378], [-6.304, 4.258, 18.391], [-4.875, 2.278, 19.548], [-0.946, 5.064, 19.565], [-6.631, 0.486, 20.106], [-2.685, 3.268, 20.094], [-4.148, 5.18, 20.171], [-0.208, 2.403, 20.182], [-2.484, 1.335, 21.482], [-6.442, 4.122, 21.511], [-3.922, 3.254, 21.528], [-0.022, 0.476, 21.597], [-1.762, 4.233, 22.145], [-5.711, 1.453, 22.117]]}, "structure_relaxed_in_r2scan": {"lattice_angstrom": [[0.0, 5.561, 0.0], [-7.861, 0.0, 0.0], [2.465, 1.407, 39.816]], "species": ["Ta", "Ta", "B", "B", "Ta", "Ta", "B", "Ta", "Ta", "Ta", "P", "Ta", "P", "As", "As", "Ga", "Ga", "P", "P", "Ga", "Ga", "Ga", "Ga", "As", "As", "Ga", "P", "Ga", "P", "As", "Ga", "As", "Ga", "Ga", "P", "Ga", "P", "As", "Ga", "As", "Ga", "Ga", "P", "Ga", "P", "As", "Ga", "As", "Ga", "Ga", "P", "Ga", "P", "As", "As", "Ga", "Ga", "Ga", "P", "Ga", "P", "As", "As", "Ta", "Ta", "Ta", "B", "Ta", "Ta", "Ta", "B", "B", "Ta", "Ta", "Ta", "Ta", "B", "B", "Ta", "Ta", "Ta", "Ta", "B", "B", "Ta", "Ta", "Ta", "Ta", "B", "B", "Ta", "Ta", "Ta", "Ta", "B", "B", "Ta", "Ta"], "cartesian_positions_angstrom": [[-6.676, 3.686, -16.621], [-2.686, 0.882, -16.483], [-0.396, 1.87, -16.155], [-4.484, 4.646, -16.053], [-5.879, 1.014, -16.02], [-1.947, 3.755, -15.866], [-5.845, 4.634, -14.653], [-0.337, 5.575, -14.569], [-4.434, 2.826, -14.554], [-7.38, 2.793, -14.082], [-2.003, 1.903, -14.016], [-3.674, 5.502, -13.988], [-5.902, 0.86, -13.441], [-0.26, 4.418, -12.036], [-3.94, 4.175, -11.758], [-6.015, 2.908, -11.713], [-2.024, 2.727, -11.667], [-5.934, 1.433, -9.842], [-1.96, 1.34, -9.784], [-7.842, 5.587, -9.865], [-3.97, 5.636, -9.807], [-1.977, 2.733, -7.855], [-5.914, 2.718, -7.84], [-7.867, 4.16, -7.886], [-3.953, 4.165, -7.858], [-3.935, 0.042, -5.893], [-5.903, 1.379, -5.888], [-0.009, 0.042, -5.907], [-1.972, 1.389, -5.894], [-3.93, 4.171, -3.931], [-5.896, 2.732, -3.931], [0.0, 4.171, -3.931], [-1.965, 2.732, -3.931], [-3.93, 0.049, -1.965], [-5.896, 1.39, -1.965], [0.0, 0.049, -1.965], [-1.965, 1.39, -1.965], [-3.93, 4.171, 0.0], [-5.896, 2.732, 0.0], [0.0, 4.171, 0.0], [-1.965, 2.732, 0.0], [-3.93, 0.049, 1.965], [-5.896, 1.39, 1.965], [0.0, 0.049, 1.965], [-1.965, 1.39, 1.965], [-3.93, 4.171, 3.931], [-5.896, 2.732, 3.931], [0.0, 4.171, 3.931], [-1.965, 2.732, 3.931], [-3.936, 0.027, 5.926], [-5.893, 1.389, 5.89], [-0.024, 0.067, 5.867], [-1.998, 1.391, 5.92], [-0.051, 4.106, 7.756], [-3.934, 4.245, 7.986], [-5.866, 2.782, 7.827], [-2.055, 2.713, 7.918], [-7.885, 0.21, 9.478], [-5.928, 1.458, 9.762], [-4.01, 5.689, 10.038], [-1.879, 1.52, 10.073], [-7.64, 4.258, 11.4], [-3.711, 3.212, 12.116], [-2.155, 5.316, 12.038], [-6.178, 2.309, 12.154], [-1.27, 2.342, 12.574], [-7.692, 0.558, 12.728], [-5.348, 5.159, 12.727], [-3.726, 1.366, 13.992], [-7.694, 4.159, 14.102], [-1.209, 0.524, 14.103], [-5.289, 3.288, 14.236], [-2.976, 4.293, 14.583], [-6.893, 1.497, 14.718], [-5.46, 5.085, 15.818], [-1.54, 2.332, 15.802], [-7.205, 3.312, 16.361], [-3.257, 0.514, 16.312], [-4.702, 2.41, 16.45], [-0.795, 5.209, 16.466], [-3.091, 4.151, 17.721], [-7.047, 1.392, 17.752], [-4.549, 0.492, 17.84], [-0.63, 3.286, 17.853], [-2.339, 1.475, 18.356], [-6.275, 4.265, 18.383], [-4.818, 2.305, 19.524], [-0.897, 5.098, 19.558], [-6.539, 0.517, 20.064], [-2.601, 3.288, 20.053], [-4.049, 5.184, 20.152], [-0.133, 2.412, 20.191], [-2.43, 1.368, 21.436], [-6.393, 4.168, 21.463], [-3.89, 3.264, 21.537], [0.011, 0.494, 21.613], [-1.699, 4.234, 22.116], [-5.631, 1.483, 22.07]]}}], "notes_on_the_results": {"notes": ["in cell 1 the two interfaces together are rich in the semiconductor's anions, as the search could choose among a face's endings and add atoms; a real contact with fewer to draw on could have another barrier", "the search could add or remove atoms at the chemical potentials given, as if from a reservoir, and the interface energy includes what that gained; had the two crystals been their only source, with pure elements left over or the alloy's proportions shifted, the same cells would give 1.53 J/m², or less if those elements reacted in turn"]}, "run_times": ["structure search with the learned potential PET-MAD, 3 runs (98 to 219 atoms): 551 to 974 s each on 16 vCPUs (AMD EPYC).", "r²SCAN relaxation of a contact's cell in our DFT code (98 atoms): 118 s on 16 vCPUs (AMD EPYC).", "r²SCAN single point of a contact's cell in our DFT code (98 atoms): 102 s on 16 vCPUs (AMD EPYC).", "r²SCAN single point of the bulk semiconductor in our DFT code (4 atoms): 4 s on 16 vCPUs (AMD EPYC).", "r²SCAN single points of the bulk references in our DFT code, 6 runs (2 to 12 atoms): 4 to 17 s each on 8 vCPUs (AMD EPYC, Intel Xeon).", "r²SCAN single points of the bulk references in our DFT code (1 atoms): 3 s on 16 vCPUs (AMD EPYC)."]}